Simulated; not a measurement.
{"formula": "KLi3Cu4F12", "space_group": "C2/m", "property": "band gap", "method": {"name": "HSE06, without phonons or spin–orbit coupling", "program": "dft", "known_error": "In our tests on 44 magnetic insulators of 3d metals, HSE06 missed the measured gap, mostly an edge of absorption, by 0.7 eV on average, and was usually too wide."}, "notes": ["Excitations within a partly filled d shell can absorb light far below this gap.", "Coordinates of k are in the reciprocal axes of the conventional cell.", "The remaining notes are on the crystal's structure and ground state.", "r²SCAN can choose the wrong magnetic order, or give one to a crystal that really has none."], "caution": "The crystal's structure or ground state is in some doubt; see the notes after the results.", "structure": {"cell": {"a": 10.747, "b": 7.388, "c": 7.723, "beta": 134}, "sites": [["K", "2a", 0, 0, 0], ["Li", "2b", 0, 0.5, 0], ["Li", "2c", 0, 0, 0.5], ["Li", "2d", 0, 0.5, 0.5], ["Cu", "4e", 0.25, 0.25, 0], ["Cu", "4f", 0.25, 0.25, 0.5], ["F", "4i", 0.1728, 0, 0.8649], ["F", "4i", 0.186, 0, 0.499], ["F", "8j", 0.0246, 0.3131, 0.8479], ["F", "8j", 0.1828, 0.3176, 0.6605]], "relaxed_in": "r²SCAN", "starting_structure": "a calculated one from the Alexandria database"}, "values": {"band_gap_eV": 4.47, "gap_type": "indirect", "valence_top_at": "Γ", "conduction_bottom_at": "zone-boundary point k = (0.5, 0.5, 0)", "least_direct_gap_eV": 4.53, "least_direct_gap_at": "Γ", "sizes_of_the_largest_moments_within_atomic_spheres_μB": {"Cu": 0.82}}, "ground_state": {"method": "r²SCAN", "program": "dft", "energy_above_hull_meV_per_atom": 36, "band_gap_eV": 1.2, "magnetic_order": "antiferromagnetic"}, "notes_on_the_results": {"notes": ["The remaining notes are on the crystal's structure and ground state.", "The crystal's relaxation began in space group Im-3 with 20 atoms in the primitive cell, and didn't keep that symmetry.", "Against the structure on which the magnetic orders were first compared, the lowest one's relaxation strains the crystal by up to 4.0% and shifts atoms by up to 0.19 Å."]}, "run_times": {"this_property": ["HSE06 single point (20 atoms, 32 k-points, spin-polarised): 66 s on 16 vCPUs (Intel Xeon)."]}}